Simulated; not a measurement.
{"formula": "C18H14F4N2O2", "space_group": "P-1", "property": "band gap under pressure", "method": {"name": "r²SCAN+rVV10, from cells of slightly less and more volume with the shape and atoms relaxed, at 0 K", "program": "dft", "known_error": "In our tests of r²SCAN on nine mostly stiff crystals without moments, the gap's dE/d ln V was on average 1.0 eV from the measured one and its dE/dP 7 meV per GPa, though a soft crystal's error per GPa can be many times that."}, "notes": ["Its molecules, chains or layers are only weakly bound to one another, so the modulus, and any slope per GPa, is rough.", "The remaining notes are on the crystal's structure and ground state.", "In a crystal of molecules, the gap in r²SCAN+rVV10 was typically 35 to 45% narrower than by G₀W₀ in our tests."], "caution": "Some of these results are doubtful; see the notes after them.", "structure": {"cell": {"a": 6.084, "b": 7.36, "c": 8.913, "alpha": 87.63, "beta": 75.53, "gamma": 71.25}, "sites": [["C", "2i", 0.0079, 0.31, 0.2816], ["C", "2i", 0.0591, 0.2299, 0.4183], ["C", "2i", 0.0746, 0.8929, 0.4882], ["C", "2i", 0.13, 0.4298, 0.2037], ["C", "2i", 0.2416, 0.268, 0.4667], ["C", "2i", 0.3568, 0.3861, 0.38], ["C", "2i", 0.3504, 0.027, 0.9031], ["C", "2i", 0.3779, 0.8734, 0.9995], ["C", "2i", 0.47, 0.1606, 0.901], ["H", "2i", 0.0879, 0.4992, 0.1001], ["H", "2i", 0.1287, 0.7171, 0.7634], ["H", "2i", 0.1186, 0.8513, 0.3653], ["H", "2i", 0.2429, 0.8715, 0.5202], ["H", "2i", 0.2886, 0.2119, 0.5729], ["H", "2i", 0.4991, 0.4194, 0.4141], ["H", "2i", 0.4557, 0.6101, 0.1925], ["O", "2i", 0.4292, 0.3123, 0.8117], ["N", "2i", 0.3015, 0.4687, 0.252], ["F", "2i", 0.2031, 0.0476, 0.8087], ["F", "2i", 0.2605, 0.7483, 0.9931]], "relaxed_in": "r²SCAN+rVV10", "starting_structure": "a measured one from the Crystallography Open Database"}, "values": {"gap_slope_with_pressure_meV_per_GPa": 9.4, "gap_slope_with_log_volume_eV": -0.13, "least_direct_gap_slope_with_log_volume_eV": 0.06, "hydrostatic_bulk_modulus_GPa": 13.9}, "ground_state": {"method": "r²SCAN+rVV10", "program": "dft", "energy_above_hull_meV_per_atom": 322, "band_gap_eV": 2.88, "magnetic_order": "none"}, "notes_on_the_results": {"notes": ["With 2% less and more volume (steps of 0.02 in ln V), and the shape and atoms relaxed, the pressure changes by +0.30 and −0.25 GPa, which is a bulk modulus of 13.9 GPa. Each 1% of volume changes a by 0.26%, b by 0.25% and c by 0.37%, and the angles too.", "The r²SCAN+rVV10 gap changes by +3 meV when squeezed and by −3 meV when stretched, so dE/d ln V is −0.13 eV and dE/dP is 9.4 meV per GPa.", "The least direct gap changes by −2 meV when squeezed and by +1 meV when stretched, so its dE/d ln V is 0.06 eV and its dE/dP is −4.3 meV per GPa.", "A slope of under 1 eV in the volume is within the method's error, so even its sign is unsure.", "The remaining notes are on the crystal's structure and ground state.", "Its volume ends 5% smaller than in the measured structure from which it began. The calculation leaves out thermal and zero-point expansion."]}, "run_times": {"this_property": ["r²SCAN+rVV10 relaxation in a fixed cell, 11 runs (40 atoms, 120 k-points): from 30 s (1 step) to 2.4 min (9 steps) on 16 vCPUs, summing to 12 min.", "r²SCAN+rVV10 single point with band energies, 3 runs (40 atoms, 32 k-points, bands at 77 k-points): 8 to 25 s each on 16 vCPUs, summing to 55 s.", "Together these used 3.5 vCPU-hours."]}}